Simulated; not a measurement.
{"formula": "V3S4", "space_group": "C2/m", "property": "surface energy and work function", "of": {"face": "(2 0 -1)", "termination": "S, with VS at 0.39 Å beneath it as cut"}, "method": {"name": "r²SCAN on a slab", "program": "dft", "known_error": "In our r²SCAN tests on four faces of Fe and Ni, work functions were 0.25 to 1.0 eV too low, and Fe's mean surface energy matched measurement; other magnets' are untested."}, "notes": ["The slab was started in the crystal's magnetic order, and no other was tried at the face.", "The surface stress is rough: in our test on one face of a metal, it went from 0.8 to 1.9 N/m with the mesh and the thickness.", "The moments are sizes, for each element's outermost atoms, however deep those lie. Each is within a sphere whose radius is about 0.4 of its atom's shortest bond, so a change in that bond at the face changes the value by that alone.", "The cut breaks 9.0 V–S (2.51 Å) bonds per nm², for the two new faces together.", "The slab is bare and stoichiometric. A learned potential (PET-OMat) chose its cut and starting positions, from which r²SCAN relaxed it. A reconstruction may have been missed, and no other thickness was tried.", "The remaining notes are on the crystal's structure and ground state.", "r²SCAN can give a metal moments that are too large, or that the real one lacks, and can choose the wrong order.", "r²SCAN's large moments on V made several metals' volumes over 5% too large in our tests."], "caution": "The crystal's structure or ground state is in some doubt; see the notes after the results.", "structure": {"cell": {"a": 12.697, "b": 3.401, "c": 6.013, "beta": 116.42}, "sites": [["V", "2a", 0, 0, 0], ["V", "4i", 0.2596, 0, 0.2921], ["S", "4i", 0.1165, 0, 0.4458], ["S", "4i", 0.3645, 0, 0.0232]], "relaxed_in": "r²SCAN", "starting_structure": "a measured one from the Crystallography Open Database", "slab": {"atoms": 28, "thickness_A": 10.5, "surface_cell": {"a": 6.8, "b": 6.71, "gamma": 76.2}}}, "values": {"surface_energy_J_per_m2": 0.47, "work_function_eV": 4.87, "tensile_surface_stress_averaged_over_directions_N_per_m": 0.7, "outer_atoms_move_out_from_slab_middle_A": {"S": 0.02}, "moment_within_spheres_of_topmost_atoms_μB": {"V": 1.55}, "their_moment_within_spheres_in_the_crystal_μB": {"V": 1.7}}, "ground_state": {"method": "r²SCAN", "program": "dft", "energy_above_hull_meV_per_atom": 0, "magnetic_order": "antiferromagnetic"}, "notes_on_the_results": {"notes": ["The slab has a gap of 0.20 eV, at whose middle the Fermi level is taken.", "The remaining notes are on the crystal's structure and ground state.", "Its volume ends 6% larger than in the measured structure from which it began, which is beyond the usual error.", "In its magnetic order, a distortion strains the crystal by up to 1.0% and shifts atoms by up to 0.02 Å, which is averaged out in the structure that is given.", "The ground state's bands, in r²SCAN, touch or overlap only slightly, and that functional can close a real gap."]}, "run_times": {"this_property": ["The learned potential PET-OMat, first guess at the structure, which DFT may not use (14 atoms): 6 s on 4 vCPUs (AMD EPYC).", "The learned potential PET-OMat, screening and relaxations of candidate slabs, 4 runs: from 43 s (at most 96 atoms, 1 face) to 4.5 min (at most 96 atoms, 13 faces) on 16 vCPUs, summing to 7.6 min.", "r²SCAN relaxation in a fixed cell, 4 runs (spin-polarised, cell with vacuum): from 6.3 min (28 atoms, 36 k-points, 4 steps) to 18 min (28 atoms, 36 k-points, 8 steps) on 16 vCPUs, summing to 45 min.", "r²SCAN single point, 8 runs (spin-polarised): from 83 s (14 atoms, 810 k-points) to 7.1 min (28 atoms, 81 k-points, cell with vacuum) on 16 vCPUs, summing to 31 min.", "r²SCAN single point with band energies, 2 runs (spin-polarised, cell with vacuum): 6.5 min (28 atoms, 72 k-points, bands at 20 k-points) and 13 min (56 atoms, 40 k-points, bands at 17 k-points) on 16 vCPUs.", "Together these used 27 vCPU-hours.", "These runs were for 4 cuts of its faces together."]}}